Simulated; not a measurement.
{"film": "amorphous In–Ga–Zn oxide (In:Ga:Zn = 2:1:3)", "defect": "none", "method": "Plane-wave PAW DFT in VASP 6.6.1, with the potentials In_d, Ga_d_GW, Zn, O and H, at 450 eV, in a periodic amorphous cell of about 72 metal atoms, made self-consistent at the one k-point (¼, ¼, ¼). Each run begins with a rough one in PBEsol, which in a charged cell gives a BRMIX warning, as it starts from neutral atoms. Every run is a single point at a structure that r²SCAN relaxed in our DFT code, in a cell that a learned potential had quenched. The O K edge is the absorption of X-rays by one O's 1s electron, in the dipole approximation, as the mean of three polarisations. The cell is made self-consistent, without spin, with a whole 1s electron or half of one taken from that O and from the cell, in the meta-GGA r²SCAN or LAK. With that density held, the empty levels are found at four special k-points. A line's energy is its level, plus the cost in total energy of the whole hole in the same functional, plus one constant for each method, which puts crystalline ZnO's highest peak at 537.6 eV, the median of seven published spectra, which span 1.1 eV. Lines are Gaussians, 1 eV wide at half height, and there are no vibrations or excitations of a second electron. Everything is for 528 to 548 eV. The edge is where the cross-section first reaches 0.25 Mb, the mean energy is weighted by it, and a peak is a maximum that stands out by 3% of the highest. An initial-state shift is the depth of r²SCAN's 1s level with no hole, less the mean in the perfect cell. The O were drawn at random. In, Ga and Zn count as bonded to O within 2.65, 2.35 and 2.5 Å, and to H within 2.45, 2.2 and 2.25, and H to O within 1.3.", "film's_making": "The film is modelled by 7 cubic, periodic and stoichiometric cells of 162 atoms, with no surface and no hydrogen of their own. A learned potential cooled each from a melt, at 10 K/ps from 1,900 to 700 K, at no pressure. 3 more of this film's cells were dropped for beginning to crystallise. r²SCAN relaxed the cells to zero pressure, though a cube keeps a shear stress of about 1 GPa, and aged them: it put a vacancy (neutral, and +2) or a proton at each O, or a hydride beside each metal atom, relaxed, undid that and relaxed again, and kept any form that was over 0.04 eV lower with no O–O or metal–metal bond. A wider search can still find lower ones. A sputtered or ALD film isn't made so, and its structure may differ.", "known_errors": "At three sites in r²SCAN with a whole hole, a 3×3×3 mesh in place of the four k-points changed the cross-section by 1% on average, and moved the edge and peaks by at most 0.1 eV, though a faint peak can come or go. No larger cell was tried, and no second code has repeated a spectrum.", "lab_check": "Six measured peaks of crystalline β-Ga₂O₃, In₂O₃ and Mg(OH)₂ were compared with our nearest ones. On the scale that we had fixed beforehand, from the highest peaks of ZnO and MgO, r²SCAN's with a whole hole were 1.0 eV off on average, or 30% of the peaks' spacing, which misses our bar of 15%. That matched different peaks of MgO, so after seeing the spectra we set the scale here on ZnO alone. On it the miss is 0.5 eV (15%) with a whole hole in either functional, which is no fresh test. Half a hole does as well on the oxides, but gives no separate first peak in the hydroxide. The heights weren't checked, and we found no measured spectrum of a film like these or of a defect.", "summary_of": "O K edges", "density_g/cm³": 6.06, "cells": 7, "the edge of an O drawn at random, in eV": {"values": 56, "mean": {"r²SCAN, whole hole": 532.03, "r²SCAN, half a hole": 531.92, "LAK, whole hole": 531.97}, "standard_deviation": {"r²SCAN, whole hole": 0.44, "r²SCAN, half a hole": 0.5, "LAK, whole hole": 0.44}, "least": {"r²SCAN, whole hole": 531.12, "r²SCAN, half a hole": 530.88, "LAK, whole hole": 531.04}, "most": {"r²SCAN, whole hole": 532.78, "r²SCAN, half a hole": 532.85, "LAK, whole hole": 532.74}, "mean_by_the_atom's_neighbours,_or_for_a_hydroxyl's_H_by_its_O's": {"GaZn2 (3 values)": {"r²SCAN, whole hole": 532.18, "r²SCAN, half a hole": 532.22, "LAK, whole hole": 532.06}, "GaZn3 (3 values)": {"r²SCAN, whole hole": 532.46, "r²SCAN, half a hole": 532.53, "LAK, whole hole": 532.4}, "In2GaZn (5 values)": {"r²SCAN, whole hole": 532.16, "r²SCAN, half a hole": 532.04, "LAK, whole hole": 532.11}, "In2Zn2 (8 values)": {"r²SCAN, whole hole": 531.71, "r²SCAN, half a hole": 531.52, "LAK, whole hole": 531.66}, "In3Zn (6 values)": {"r²SCAN, whole hole": 531.72, "r²SCAN, half a hole": 531.56, "LAK, whole hole": 531.68}, "InGaZn (4 values)": {"r²SCAN, whole hole": 531.94, "r²SCAN, half a hole": 531.82, "LAK, whole hole": 531.89}, "InGaZn2 (11 values)": {"r²SCAN, whole hole": 532.4, "r²SCAN, half a hole": 532.33, "LAK, whole hole": 532.34}, "InZn3 (4 values)": {"r²SCAN, whole hole": 531.9, "r²SCAN, half a hole": 531.7, "LAK, whole hole": 531.83}}}, "the mean energy of an O drawn at random, in eV": {"values": 56, "mean": {"r²SCAN, whole hole": 538.46, "r²SCAN, half a hole": 538.7, "LAK, whole hole": 538.42}, "standard_deviation": {"r²SCAN, whole hole": 0.28, "r²SCAN, half a hole": 0.32, "LAK, whole hole": 0.28}, "least": {"r²SCAN, whole hole": 537.8, "r²SCAN, half a hole": 537.93, "LAK, whole hole": 537.79}, "most": {"r²SCAN, whole hole": 539.11, "r²SCAN, half a hole": 539.42, "LAK, whole hole": 539.09}, "mean_by_the_atom's_neighbours,_or_for_a_hydroxyl's_H_by_its_O's": {"GaZn2 (3 values)": {"r²SCAN, whole hole": 538.68, "r²SCAN, half a hole": 538.98, "LAK, whole hole": 538.62}, "GaZn3 (3 values)": {"r²SCAN, whole hole": 538.42, "r²SCAN, half a hole": 538.77, "LAK, whole hole": 538.38}, "In2GaZn (5 values)": {"r²SCAN, whole hole": 538.65, "r²SCAN, half a hole": 538.92, "LAK, whole hole": 538.62}, "In2Zn2 (8 values)": {"r²SCAN, whole hole": 538.33, "r²SCAN, half a hole": 538.5, "LAK, whole hole": 538.29}, "In3Zn (6 values)": {"r²SCAN, whole hole": 538.27, "r²SCAN, half a hole": 538.41, "LAK, whole hole": 538.26}, "InGaZn (4 values)": {"r²SCAN, whole hole": 538.39, "r²SCAN, half a hole": 538.63, "LAK, whole hole": 538.35}, "InGaZn2 (11 values)": {"r²SCAN, whole hole": 538.46, "r²SCAN, half a hole": 538.77, "LAK, whole hole": 538.43}, "InZn3 (4 values)": {"r²SCAN, whole hole": 538.61, "r²SCAN, half a hole": 538.84, "LAK, whole hole": 538.57}}}, "film's_spectrum,_as_the_mean_of_56_O": {"cross-section_in_Mb_at_every_0.5_eV_from_528_eV": {"r²SCAN, whole hole": "0.00 0.00 0.00 0.00 0.00 0.02 0.05 0.13 0.27 0.46 0.67 0.84 0.92 0.94 0.91 0.85 0.79 0.76 0.77 0.78 0.77 0.74 0.68 0.63 0.57 0.53 0.49 0.45 0.41 0.39 0.37 0.35 0.34 0.33 0.32 0.32 0.32 0.33 0.33 0.34 0.35", "r²SCAN, half a hole": "0.00 0.00 0.00 0.00 0.02 0.04 0.09 0.18 0.30 0.46 0.64 0.77 0.86 0.92 0.95 0.92 0.90 0.90 0.92 0.95 0.96 0.93 0.88 0.81 0.75 0.70 0.63 0.58 0.53 0.49 0.46 0.44 0.42 0.40 0.38 0.38 0.37 0.37 0.38 0.38 0.39", "LAK, whole hole": "0.00 0.00 0.00 0.00 0.01 0.02 0.06 0.14 0.28 0.48 0.68 0.83 0.91 0.92 0.89 0.82 0.76 0.73 0.74 0.74 0.74 0.70 0.65 0.60 0.55 0.51 0.47 0.43 0.40 0.38 0.36 0.34 0.34 0.33 0.31 0.31 0.32 0.32 0.33 0.33 0.34"}, "peaks_in_eV_(and_Mb)": {"r²SCAN, whole hole": "534.4 (0.94)", "r²SCAN, half a hole": "534.9 (0.95), 537.9 (0.96)", "LAK, whole hole": "534.3 (0.92)"}, "edge_eV": {"r²SCAN, whole hole": 531.95, "r²SCAN, half a hole": 531.81, "LAK, whole hole": 531.9}, "mean_energy_eV": {"r²SCAN, whole hole": 538.46, "r²SCAN, half a hole": 538.7, "LAK, whole hole": 538.43}}}